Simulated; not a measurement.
{"formula": "Ti4Rh7Ge6", "space_group": "Im-3m", "property": "Bader charges", "method": {"name": "r²SCAN, with Bader's analysis of the density", "program": "our DFT code", "known_error": "In our tests on over 100 crystals, our DFT code's and VASP's mean charges of an element differed by 0.01 e in the median, and by about 0.3 e at most, in perchlorates, where our DFT code's match a calculation with all the electrons."}, "notes": ["Sites are numbered by element in the order of the structure's list, and are given only where an element's atoms differ by 0.05 e or more.", "A Bader charge is not an oxidation state: in a salt it's usually smaller, and in an alloy it also counts how the atoms share the space.", "Our own script averages the atoms' charges, and gives any maximum of the density on a bond between two like atoms of a non-metal or metalloid to those atoms.", "Electrons between the atoms, as in an electride, count as an atom's unless the density has a maximum there."], "structure": {"cell": {"a": 7.971}, "sites": [["Ti", "8c", 0.25, 0.25, 0.25], ["Rh", "2a", 0, 0, 0], ["Rh", "12d", 0.25, 0, 0.5], ["Ge", "12e", 0.3117, 0, 0]], "relaxed_in": "r²SCAN", "starting_structure": "a calculated one from the Alexandria database"}, "values": {"mean_charges_e": {"Ti": 1.53, "Rh": -0.81, "Ge": -0.08}, "charges_of_unlike_sites_e": {"Rh1": -0.76, "Rh2": -0.81}, "mean_basin_volumes_Å3": {"Ti": 10.3, "Rh": 17.2, "Ge": 15.3}}, "ground_state": {"method": "r²SCAN", "program": "our DFT code", "energy_above_hull_meV_per_atom": 39, "magnetic_order": "none"}, "run_times": {"this_property": ["Our DFT code, r²SCAN single point with Bader charges (17 atoms, 7×7×7 k-mesh): 33 s on 4 vCPUs (Intel Xeon)."]}}